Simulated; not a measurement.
{"formula": "Ag3InGa2Se6", "space_group": "I-4", "property": "point defect", "of": {"defect": "Se vacancy", "site": ["Se", "8g", 0.229, 0.2606, 0.1204]}, "method": {"name": "DD-RSH-CAM supercell at one k-point, with the atoms held where r²SCAN+rVV10 left them after a search in PBEsol, and corrected for its size", "program": "VASP 6.6.1, with our DFT code for the band gap and the permittivities, and pydefect 0.10.1 for the correction", "known_error": "Seven anion vacancies' levels were 0.2 eV from measured ones on average."}, "notes": ["Charges from +2 to −2 were calculated, in a supercell of 96 atoms whose images lie 12.1 Å apart. There, at one mean-value k-point, away from Γ, VASP relaxed 15 defect structures with PBEsol, and then, with r²SCAN+rVV10, the best at each charge that the defect held. A relaxation stops, often at its first step in the second functional, once it is predicted to gain under 4 meV more in the first or 8 meV in the second, and that gain is counted. One that runs out of steps may have up to 50 meV left. The size correction (after Kumagai and Oba) uses a static permittivity taken as 10.7 to 10.8 by axis. In our DFT code's perturbation theory with r²SCAN a polar vibration is too near zero in frequency to fix the permittivity, and that vibration is taken as real and very soft. Of three sites it is on the one that is lowest at a charge of +2, by 0.06 and 0.07 eV in PBEsol. Its other charges were started only there, and on another site its levels may differ.", "Only the nearest neighbours are listed, so longer bonds may be left out.", "The remaining notes are on the crystal's structure and ground state.", "r²SCAN+rVV10 puts Cu's and Ag's filled d levels too high, so such a compound's gap is typically 0.6 to 1.1 eV too narrow, and can close."], "structure": {"cell": {"a": 6.027, "c": 33.686}, "sites": [["Ag", "2a", 0, 0, 0], ["Ag", "2c", 0, 0.5, 0.25], ["Ag", "4e", 0, 0, 0.3364], ["Ag", "4f", 0, 0.5, 0.5798], ["In", "4e", 0, 0, 0.166], ["Ga", "2b", 0, 0, 0.5], ["Ga", "2d", 0, 0.5, 0.75], ["Ga", "4f", 0, 0.5, 0.0804], ["Se", "8g", 0.2189, 0.2512, 0.46], ["Se", "8g", 0.229, 0.2606, 0.1204], ["Se", "8g", 0.2341, 0.2666, 0.7904]], "relaxed_in": "r²SCAN+rVV10", "starting_structure": "a calculated one from the Materials Project"}, "values": {"host_band_gap_eV": 1.7, "stable_charges": [2, 0, -1], "transition_levels": [{"charges": "+2/0", "above_valence_band_eV": 0.61, "below_conduction_band_eV": 1.09}, {"charges": "0/-1", "above_valence_band_eV": 1.58, "below_conduction_band_eV": 0.12}]}, "ground_state": {"method": "r²SCAN+rVV10", "program": "our DFT code", "energy_above_hull_meV_per_atom": 1, "magnetic_order": "none"}, "notes_on_the_results": {"notes": ["VASP then ran DD-RSH-CAM on five of the defect's structures and on the perfect cell, with the atoms held. Those are the states that were stable in r²SCAN or might become so, and the hybrid hasn't tested any other charge. The valence-band top is the perfect cell's highest level, moved by r²SCAN's step from its k-point to the true top, and the gap of 1.7 eV is DD-RSH-CAM's by our DFT code. DD-RSH-CAM's share of exact exchange falls from 100% at short range to 13% at long range, which is the inverse of the crystal's electronic permittivity, and is half way between at 0.4 Å.", "As the Fermi level rises through the gap, the defect's charge goes from +2 to 0, then −1. (+2/0) lies 0.61 eV above the valence-band top and 1.09 eV below the conduction-band bottom. It takes more than one electron at once (negative U), and there the charge +1 lies 0.91 eV higher. (0/−1) lies 1.58 eV above the valence-band top and 0.12 eV below the conduction-band bottom.", "Counting from the valence-band top, the study from r²SCAN+rVV10's energies, in HSE06's gap of 1.3 eV, has (+2/0) at 0.17 eV; (0/−1) at 1.21 eV. That puts (+2/0) 1.09 eV and (0/−1) 0.06 eV below HSE06's conduction-band bottom.", "At a charge of +2, one In atom nearby moves 1.0 Å away from the site, and then has 3 Se at 2.52 to 2.56 Å and 1 Ag at 3.06 Å. At a charge of 0, one Ag atom nearby moves 1.1 Å towards the site, and then has 1 Ag at 2.75 Å, 1 Ga at 2.84 Å, 3 Se at 2.84 to 2.99 Å and 1 In at 2.90 Å, while one other Ag atom moves 0.9 Å towards the site. At a charge of −1, with one unpaired electron and 53% of the atoms' spin on one Ga, one In and one Se, one Ag atom nearby moves 1.0 Å towards the site, and then has 1 Ag at 2.73 Å, 3 Se at 2.80 to 2.99 Å, 1 Ga at 2.84 Å and 1 In at 2.92 Å, while one other Ag atom moves 1.0 Å towards the site."]}, "run_times": {"this_property": ["Our DFT code, r²SCAN DFPT permittivity and Born charges with their ground state (24 atoms, 72 k-points, further k-points of its own for the field's response): 13 s on one H100 GPU.", "Our DFT code, RPA@r²SCAN dielectric matrix at one q-point with its ground state (24 atoms, 9 k-points, 2,552 empty bands, 100 eV screening cutoff): 5.1 min on 16 vCPUs (AMD EPYC).", "Our DFT code, DD-RSH-CAM single point (24 atoms, 25 k-points): 3.9 min on 32 vCPUs (AMD EPYC).", "Our DFT code, r²SCAN single point, 2 runs (24 atoms): 25 s (25 k-points) and 48 s (72 k-points) on 4 vCPUs (Intel Xeon 6975P-C).", "Our DFT code, r²SCAN single point with band energies (24 atoms, 49 k-points, bands at 44 k-points): 1.7 min on 4 vCPUs (Intel Xeon 6975P-C).", "Our DFT code, r²SCAN single point with band energies (24 atoms, 49 k-points, bands at 3 k-points): 24 s on 16 vCPUs (AMD EPYC).", "Our DFT code, HSE06 single point with band energies (24 atoms, 25 k-points, bands at 1 k-point): 6.4 min on 32 vCPUs (AMD EPYC).", "Our DFT code, r²SCAN single point with band energies (24 atoms, 49 k-points, bands at 4 k-points): 68 s on 4 vCPUs (Intel Xeon 6975P-C).", "Our DFT code, r²SCAN DFPT Γ-point phonons, permittivity and Born charges with their ground state (24 atoms, 72 k-points, further k-points of its own for the field's response): 6.0 min on 16 vCPUs (AMD EPYC).", "pydefect, finite-size charge corrections, 21 runs: 2 to 4 s each on 4 vCPUs (AMD EPYC), summing to 61 s.", "Its runs, timed or not, include those on the perfect crystal, and the semilocal search for the defect's structures."]}}